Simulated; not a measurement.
{"formula": "Li2Mg3Cl8", "space_group": "C2/m", "property": "effective masses", "method": {"name": "r²SCAN without spin–orbit coupling or phonons, as the bare bands' conductivity masses, averaged over each edge's carriers at 300 K", "program": "The DFT code and BoltzTraP2 26.3.1", "known_error": "In our tests against HSE06 with spin–orbit coupling, r²SCAN's mean masses were 8% off for the electrons of 12 semiconductors and 13% off for the holes of nine, which were mostly too light."}, "notes": ["A carrier's mass is the harmonic mean over directions.", "The distance to the next band is the least at one k-point, among the states within 0.1 eV of the edge.", "Coordinates of k are in the reciprocal axes of the conventional cell.", "The remaining notes are on the crystal's structure and ground state.", "The gap of a halide in r²SCAN is typically 25 to 35% too narrow, by our tests."], "structure": {"cell": {"a": 12.055, "b": 7.237, "c": 6.348, "beta": 95.58}, "sites": [["Li", "4i", 0.2871, 0, 0.9385], ["Mg", "2a", 0, 0, 0], ["Mg", "4h", 0, 0.2553, 0.5], ["Cl", "4i", 0.1111, 0, 0.3482], ["Cl", "4i", 0.3841, 0, 0.6302], ["Cl", "8j", 0.123, 0.2361, 0.8504]], "relaxed_in": "r²SCAN", "starting_structure": "a calculated one from the Alexandria database"}, "values": {"electron_mass_mₑ": 0.42, "electron_masses_by_direction_mₑ": {"along b": 0.39, "at 5° from the normal to the ab plane": 0.4, "at 5° from a": 0.46}, "electron_density_of_states_mass_mₑ": 0.41, "effective_density_of_conduction_states_at_300_K_per_cm3": 6.6e+18, "conduction_bottom_at": "Γ", "distance_to_the_next_conduction_band_eV": 1.37, "hole_mass_mₑ": 2.2, "hole_masses_by_direction_mₑ": {"at 20° from the normal to the bc plane": 0.96, "along b": 4.8, "at 20° from c": 8.6}, "hole_density_of_states_mass_mₑ": 4.4, "effective_density_of_valence_states_at_300_K_per_cm3": 2.3e+20, "valence_top_at": "near k = (0, 0.25, 0)", "distance_to_the_next_valence_band_eV": 0.08}, "ground_state": {"method": "r²SCAN", "program": "dft", "energy_above_hull_meV_per_atom": 14, "magnetic_order": "none"}, "run_times": {"this_property": ["r²SCAN single point with band energies, 5 runs (13 atoms, 32 k-points): from 7 s (bands at 67 k-points) to 13 s (bands at 320 k-points) on 16 vCPUs (AMD EPYC), summing to 50 s.", "r²SCAN single point with band energies (13 atoms, 32 k-points, bands at 1 k-point): 10 s on 4 vCPUs (Intel Xeon).", "BoltzTraP2, band interpolation and Boltzmann transport (13 atoms, 6 bands, 575 irreducible k-points): 6 s on 4 vCPUs (Intel Xeon).", "Together these used 14 vCPU-minutes."]}}